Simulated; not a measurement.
{"formula": "C14H8N2O2", "space_group": "P2_1/c", "property": "spin–orbit splittings at the band edges", "method": {"name": "r²SCAN with spin–orbit coupling", "program": "dft", "known_error": "In our tests on 11 semiconductors with no atom heavier than tellurium, r²SCAN's split-off energies were typically 5% under the measured ones (in Carrier and Wei, arXiv:cond-mat/0403409), while its gaps are usually too narrow, and its spin splittings have had only one test against measurement (Sakano et al., arXiv:1205.3005)."}, "notes": ["The bands, and so the gap, were made self-consistent with spin–orbit coupling, with no atom moved.", "The crystal has an inversion, which with time reversal keeps every level twofold, so no band's spins are split.", "Coordinates of k are in the reciprocal axes of the conventional cell.", "The remaining notes are on the crystal's structure and ground state.", "In a crystal of molecules, the gap in r²SCAN+rVV10 was typically 35 to 45% narrower than by G₀W₀ in our tests."], "values": {"r²SCAN_gap_without_the_coupling_eV": 2.65, "r²SCAN_gap_with_the_coupling_eV": 2.65, "valence_top_at": "zone-boundary point k = (0.5, 0, 0)", "conduction_bottom_at": "near k = (0.02, 0.04, 0.38)", "valence_spin_splitting_meV": 0, "valence_spin_splitting_coefficient_α_eV_Å": 0, "conduction_spin_splitting_meV": 0, "conduction_spin_splitting_coefficient_α_eV_Å": 0}, "structure": {"cell": {"a": 4.572, "b": 16.033, "c": 8.037, "beta": 120.59}, "sites": [["C", "4e", 0.0284, 0.1971, 0.2993], ["C", "4e", 0.0838, 0.1584, 0.4696], ["C", "4e", 0.1461, 0.0267, 0.0459], ["C", "4e", 0.1347, 0.5978, 0.0315], ["C", "4e", 0.2443, 0.676, 0.3804], ["C", "4e", 0.4047, 0.578, 0.212], ["C", "4e", 0.465, 0.6149, 0.3845], ["H", "4e", 0.0938, 0.5689, 0.8997], ["H", "4e", 0.2037, 0.2447, 0.3086], ["H", "4e", 0.3054, 0.1758, 0.606], ["H", "4e", 0.2796, 0.705, 0.511], ["O", "4e", 0.3434, 0.0208, 0.242], ["N", "4e", 0.245, 0.0802, 0.9632]], "relaxed_in": "r²SCAN+rVV10", "starting_structure": "a measured one from the Crystallography Open Database"}, "ground_state": {"method": "r²SCAN+rVV10", "program": "dft", "energy_above_hull_meV_per_atom": 266, "magnetic_order": "none"}, "notes_on_the_results": {"notes": ["Without the coupling, neither edge is a threefold level that lies clear of the other bands, so no split-off energy is given."]}, "run_times": {"this_property": ["r²SCAN single point, 2 runs (52 atoms): 13 s (20 k-points) and 20 s (80 k-points) on 16 vCPUs (Intel Xeon).", "r²SCAN single point with band energies, 3 runs (52 atoms, 20 k-points): from 11 s (bands at 10 k-points) to 29 s (bands at 68 k-points) on 16 vCPUs (Intel Xeon), summing to 63 s.", "r²SCAN+SOC single point with band energies (52 atoms, 20 k-points, with a search for the band edges over many further k-points): 16 s on 16 vCPUs (Intel Xeon).", "Together these used 30 vCPU-minutes."]}}